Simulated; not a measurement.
{"formula": "Nb4Rh3Ir", "space_group": "Pmmm", "property": "electric field gradients and quadrupole couplings", "method": {"name": "r²SCAN", "program": "dft", "known_error": "These runs use's own PAW data, which differ from the ground state's."}, "notes": ["The gradients are for atoms at rest. Vzz is the tensor's principal value of largest size. A coupling is the size of eQVzz/h, for the isotope's tabulated quadrupole moment Q (Stone, IAEA, INDC(NDS)-0833, 2021). A site's number counts its element's sites in the structure's order.", "Spin–orbit coupling is left out, which can move the gradients at and beside Ir. In our tests it moved some heavy elements' by next to nothing, and Bi's in Bi₂Se₃ by over half."], "caution": "Some of these results are doubtful; see the notes after them.", "values": {"sites": {"Nb1": {"Vzz_1e21_V_per_m2": -1.58, "asymmetry": 0.04, "isotope": "93Nb", "quadrupole_coupling_size_MHz": 12.2, "highest_NQR_line_MHz": 2.04}, "Nb2": {"Vzz_1e21_V_per_m2": -1.14, "asymmetry": 0.02, "isotope": "93Nb", "quadrupole_coupling_size_MHz": 8.84, "highest_NQR_line_MHz": 1.47}, "Rh1": {"Vzz_1e21_V_per_m2": 4.23, "asymmetry": 0.26}, "Rh2": {"Vzz_1e21_V_per_m2": 4.18, "asymmetry": 0.15}, "Ir": {"Vzz_1e21_V_per_m2": -4.08, "asymmetry": 0.35, "Vzz_axis": "along a (towards a neighbouring Ir)", "isotope": "191Ir", "quadrupole_coupling_size_MHz": 80.5, "highest_NQR_line_MHz": 41.1}}}, "structure": {"cell": {"a": 2.852, "b": 3.856, "c": 11.41}, "sites": [["Nb", "2q", 0, 0, 0.1256], ["Nb", "2q", 0, 0, 0.3763], ["Rh", "1f", 0.5, 0.5, 0], ["Rh", "2t", 0.5, 0.5, 0.2489], ["Ir", "1h", 0.5, 0.5, 0.5]], "relaxed_in": "r²SCAN", "starting_structure": "a calculated one from the Alexandria database"}, "ground_state": {"method": "r²SCAN", "program": "dft", "energy_above_hull_meV_per_atom": 45, "magnetic_order": "none"}, "notes_on_the_results": {"notes": ["At Ir, a coarser mesh of k-points changes the gradient by 10%.", "By Löwdin's projections in the DFT code, Ir's d orbitals hold 7.90 electrons, and dxy + dx²−y² − (dxz + dyz)/2 − dz² is 0.00, with z along the axis of Vzz. These counts move charge from anions to cations, so they compare only between sites with like neighbours, and to about 0.03 electron. A positive imbalance makes Vzz more positive, but uneven p orbitals, which aren't counted, often outweigh it.", "The gradient at Ir is less sure than the known error says.", "At Nb1, Nb2, Rh1 and Rh2, a coarser mesh of k-points may change the gradient by up to a quarter, or by 0.04 × 10²¹ V/m² where it is small."]}, "run_times": {"this_property": ["r²SCAN single point with electric field gradients (8 atoms, 3,000 k-points): 2.2 min on 4 vCPUs (Intel Xeon).", "r²SCAN single point with electric field gradients on a coarser k-mesh as a check (8 atoms, 1,408 k-points): 2.2 min on 4 vCPUs (Intel Xeon).", "r²SCAN single point (8 atoms, 648 k-points): 64 s on 4 vCPUs (Intel Xeon).", "Together these used 22 vCPU-minutes."]}}